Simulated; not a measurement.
{"formula": "Nb3Al", "space_group": "Pm-3n", "property": "relaxed structure and ground state", "method": {"name": "r²SCAN+rVV10", "program": "dft", "in_general": "The crystal is relaxed with density functional theory in a plane-wave PAW code, using r²SCAN+rVV10, with spin. That is r²SCAN, a meta-GGA functional, with the nonlocal rVV10 term for dispersion forces. DFT starts from a learned potential's guess (PET-MAD or PET-OMat) where that lies near the starting structure, and from the starting structure too where the guess goes far. A few collinear magnetic orders are tried wherever a moment survives, and the relaxation keeps the starting symmetry unless such an order lowers it. All this is at 0 K, for perfectly ordered crystals, without zero-point energy, spin–orbit coupling or a Hubbard U."}, "values": {"volume_Å3_per_atom": 17.3, "density_g_per_cm3": 7.34, "formation_energy_eV_per_atom": -0.218, "cohesive_energy_eV_per_atom": 6.23, "band_gap_eV": 0.0, "magnetic_order": "none"}, "structure": {"cell": {"a": 5.172}, "sites": [["Nb", "6c", 0.25, 0, 0.5], ["Al", "2a", 0, 0, 0]], "relaxed_in": "r²SCAN+rVV10", "starting_structure": "a calculated one from the Materials Project", "before_relaxation": {"space_group": "Pm-3n", "cell": {"a": 5.207}, "sites": [["Nb", "6c", 0.25, 0, 0.5], ["Al", "2a", 0, 0, 0]]}}, "notes_on_the_results": {"notes": ["Relaxed Nb₃Al: space group Pm-3n, 8 atoms in the primitive cell, 17.30 Å³ per atom, 7.34 g/cm³", "Neighbours: Nb has 10 Nb (2 at 2.59 and 8 at 3.17 Å) and 4 Al at 2.89 Å. Al has 12 Nb at 2.89 Å [icosahedron].", "Formation energy: −0.218 eV per atom, from bcc Nb (space group Im-3m) and fcc Al (space group Fm-3m).", "Cohesive energy: 6.23 eV per atom, from free atoms. The elements' own are Nb 6.77, Al 3.74. The calculated values leave out spin–orbit coupling, which lowers the cohesive energy of this crystal by 0.06 eV per atom, to 6.17. That estimate has only the changes in the elements' own cohesive energies.", "Magnetism: no moments. No lower state came from starting with parallel or opposed spins. The first, coarse run had moments, which died in the relaxation.", "Band gap (r²SCAN+rVV10): none, so it is a metal. The density of states at the Fermi level, averaged over about 0.1 eV, is 1.62 per eV per atom."]}, "run_times": {"this_calculation": ["r²SCAN+rVV10 single point, 8 runs (8 atoms): from 6 s (256 k-points, light settings) to 14 s (256 k-points, spin-polarised, light settings) on 4 vCPUs, summing to 74 s.", "r²SCAN+rVV10 single point, 3 runs (16 atoms, 128 k-points, spin-polarised, light settings): 12 to 15 s each on 16 vCPUs (Intel Xeon), summing to 41 s.", "r²SCAN+rVV10 relaxation, 2 runs (8 atoms, 7×7×7 k-mesh, spin-polarised): 13 s (5 steps) and 17 s (6 steps) on 16 vCPUs (Intel Xeon).", "r²SCAN+rVV10 single point with band energies, 2 runs (8 atoms, 500 k-points, bands at 78 k-points): 12 s each on 4 vCPUs (AMD EPYC).", "Together these used 25 vCPU-minutes."]}}